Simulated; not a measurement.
{"formula": "MgNb2Ir2", "space_group": "P4/mbm", "property": "Bader charges", "method": {"name": "r²SCAN, with Bader's analysis of the density", "program": "our DFT code", "known_error": "In our tests on over 100 crystals, our DFT code's and VASP's mean charges of an element differed by 0.01 e in the median, and by about 0.3 e at most, in perchlorates, where our DFT code's match a calculation with all the electrons."}, "notes": ["A Bader charge is not an oxidation state: in a salt it's usually smaller, and in an alloy it also counts how the atoms share the space.", "Our own script averages the atoms' charges, and gives any maximum of the density on a bond between two like atoms of a non-metal or metalloid to those atoms.", "Electrons between the atoms, as in an electride, count as an atom's unless the density has a maximum there.", "The values leave out spin–orbit coupling."], "caution": "Some of these results are doubtful; see the notes after them.", "structure": {"cell": {"a": 7.651, "c": 2.954}, "sites": [["Mg", "2a", 0, 0, 0], ["Nb", "4h", 0.164, 0.664, 0.5], ["Ir", "4g", 0.3693, 0.8693, 0]], "relaxed_in": "r²SCAN", "starting_structure": "a calculated one from the Alexandria database"}, "values": {"mean_charges_e": {"Mg": null, "Nb": 1.19, "Ir": -1.87}, "mean_basin_volumes_Å3": {"Mg": 7.0, "Nb": 14.7, "Ir": 24.6}, "electrons_outside_the_atoms_per_formula_unit": null}, "ground_state": {"method": "r²SCAN", "program": "our DFT code", "energy_above_hull_meV_per_atom": 82, "magnetic_order": "none"}, "notes_on_the_results": {"notes": ["The density has maxima away from the nuclei, whose 0.10 electrons per formula unit belong to no atom.", "Some are so faint that a small change of the density could remove them. Mg has +1.46 e with them and about +1.36 without, so its charge is not settled."]}, "run_times": {"this_property": ["Our DFT code, r²SCAN single point with Bader charges (10 atoms, 500 k-points): 27 s on 4 vCPUs (AMD EPYC)."]}}